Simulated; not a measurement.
{"formula": "Ba2HfS4", "space_group": "I4/mmm", "property": "surface energy and band edges", "of": {"face": "(1 1 0)", "termination": "half a plane of S, with Ba2HfS2 at 1.74 Å beneath it as cut"}, "method": {"name": "r²SCAN+rVV10 on a slab, with HSE06 for the band edges that are marked so", "program": "dft", "known_error": "In our tests on ten faces, ionisation energies were on average 0.4 eV off in HSE06 and 0.8 in r²SCAN, and up to 1.1 and 1.7 too low (MgO), and seven faces' affinities 0.3 and 0.4 eV off on average, and up to 0.9 and 1.2; the surface energy is untested."}, "notes": ["The cut leaves half of one plane on each side, and a face that ends in a whole plane can have very different values.", "The cut breaks 14.6 Ba–S (3.33 to 3.50 Å) and 3.7 Hf–S (2.46 Å) bonds per nm², for the two new faces together.", "The slab is bare and stoichiometric. A learned potential (PET-OMat) chose its cut and starting positions, from which r²SCAN+rVV10 relaxed it, with its middle held. A reconstruction may have been missed.", "The values leave out spin–orbit coupling.", "The remaining notes are on the crystal's structure and ground state.", "The gap in r²SCAN+rVV10 is typically 20 to 30% too narrow, by our tests."], "values": {"surface_energy_J_per_m2": 0.66, "ionisation_energy_eV": 5.91, "electron_affinity_eV": 4.77, "ionisation_energy_hse06_eV": 6.25, "electron_affinity_hse06_eV": 4.62, "gap_at_face_eV": 1.14, "tensile_surface_stress_averaged_over_directions_N_per_m": 0.4, "outer_atoms_move_out_from_slab_middle_A": {"S": -0.24}}, "structure": {"cell": {"a": 4.924, "c": 15.735}, "sites": [["Ba", "4e", 0, 0, 0.3579], ["Hf", "2a", 0, 0, 0], ["S", "4c", 0, 0.5, 0], ["S", "4e", 0, 0, 0.1626]], "relaxed_in": "r²SCAN+rVV10", "starting_structure": "a calculated one from the Materials Project", "slab": {"atoms": 42, "thickness_A": 20.9, "surface_cell": {"a": 6.96, "b": 8.6, "gamma": 113.9}}}, "ground_state": {"method": "r²SCAN+rVV10", "program": "dft", "energy_above_hull_meV_per_atom": 1, "magnetic_order": "none"}, "run_times": {"this_property": ["The learned potential PET-OMat, first guess at the structure, which DFT may not use (7 atoms): 9 s on 4 vCPUs (AMD EPYC).", "The learned potential PET-OMat, screening and relaxations of candidate slabs, 3 runs (at most 128 atoms): from 26 s (1 face) to 3.1 min (14 faces) on 16 vCPUs (Intel Xeon), summing to 4.3 min.", "r²SCAN+rVV10 relaxation in a fixed cell (14 atoms, 16 k-points, cell with vacuum, 5 steps): 29 s on 4 vCPUs (AMD EPYC).", "r²SCAN+rVV10 relaxation in a fixed cell, 5 runs (cell with vacuum): from 14 s (21 atoms, 16 k-points, 5 steps) to 86 s (70 atoms, 4 k-points, 7 steps) on 16 vCPUs (AMD EPYC), summing to 3.6 min.", "r²SCAN+rVV10 single point, 8 runs: from 10 s (7 atoms, 63 k-points) to 54 s (28 atoms, 9 k-points, cell with vacuum) on 4 vCPUs (AMD EPYC), summing to 3.2 min.", "r²SCAN+rVV10 single point, 4 runs (cell with vacuum): from 21 s (42 atoms, 4 k-points) to 59 s (70 atoms, 9 k-points) on 16 vCPUs (AMD EPYC), summing to 2.3 min.", "r²SCAN+rVV10 single point with band energies, 3 runs (cell with vacuum): from 18 s (21 atoms, 25 k-points, bands at 17 k-points) to 2.0 min (70 atoms, 9 k-points, bands at 17 k-points) on 16 vCPUs (AMD EPYC), summing to 3.4 min.", "r²SCAN+rVV10 single point with band energies, 2 runs (7 atoms, bands at 1 k-point): 10 s (72 k-points) and 12 s (75 k-points) on 4 vCPUs (AMD EPYC).", "HSE06 single point with band energies (7 atoms, 72 k-points, bands at 2 k-points): 21 s on 16 vCPUs (AMD EPYC).", "HSE06 single point, 3 runs (cell with vacuum): from 47 s (14 atoms, 9 k-points) to 93 min (42 atoms, 4 k-points) on 16 vCPUs (AMD EPYC), summing to 1.7 h.", "Together these used 32 vCPU-hours.", "These runs were for 3 cuts of its faces together."]}}